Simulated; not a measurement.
{"formula": "BiVO4", "space_group": "I4_1/a", "property": "spin–orbit splittings at the band edges", "method": {"name": "r²SCAN with spin–orbit coupling", "program": "dft", "known_error": "In our tests on 11 semiconductors with no atom heavier than tellurium, r²SCAN's split-off energies were typically 5% under the measured ones (in Carrier and Wei, arXiv:cond-mat/0403409), while its gaps are usually too narrow, and its spin splittings have had only one test against measurement (Sakano et al., arXiv:1205.3005)."}, "notes": ["The bands, and so the gap, were made self-consistent with spin–orbit coupling, with no atom moved.", "The crystal has an inversion, which with time reversal keeps every level twofold, so no band's spins are split.", "Coordinates of k are in the reciprocal axes of the conventional cell.", "The remaining notes are on the crystal's structure and ground state.", "With spin–orbit coupling a gap in r²SCAN is usually too narrow, so it needn't be nearer the real one than the gap without."], "values": {"r²SCAN_gap_without_the_coupling_eV": 2.42, "r²SCAN_gap_with_the_coupling_eV": 2.28, "valence_top_at": "near k = (0.35, 0.33, 0.01)", "conduction_bottom_at": "near k = (0.49, 0.09, 0)", "valence_spin_splitting_meV": 0, "valence_spin_splitting_coefficient_α_eV_Å": 0, "conduction_spin_splitting_meV": 0, "conduction_spin_splitting_coefficient_α_eV_Å": 0}, "structure": {"origin_choice": 2, "cell": {"a": 5.121, "c": 11.621}, "sites": [["Bi", "4a", 0, 0.25, 0.125], ["V", "4b", 0, 0.25, 0.625], ["O", "16f", 0.1391, 0.0011, 0.7037]], "relaxed_in": "r²SCAN", "starting_structure": "a calculated one from the Materials Project"}, "ground_state": {"method": "r²SCAN", "program": "dft", "energy_above_hull_meV_per_atom": 0, "magnetic_order": "none"}, "notes_on_the_results": {"notes": ["Without the coupling, neither edge is a threefold level that lies clear of the other bands, so no split-off energy is given.", "The remaining notes are on the crystal's structure and ground state.", "The crystal's relaxation began in space group C2/c with 12 atoms in the primitive cell, and ended within 0.03 Å of the higher symmetry of space group I4_1/a.", "Without spin–orbit coupling, a wide gap in r²SCAN of an oxide of Bi is typically within about 10% of the measured edge of absorption."]}, "run_times": {"this_property": ["r²SCAN+SOC single point with band energies (12 atoms, 75 k-points, with a search for the band edges): 93 s on 16 vCPUs (Intel Xeon)."]}}